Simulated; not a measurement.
{"formula": "Y2RhAu", "space_group": "P4/mmm", "property": "Bader charges", "method": {"name": "r²SCAN, with Bader's analysis of the density", "program": "our DFT code", "known_error": "In our tests on over 100 crystals, our DFT code's and VASP's mean charges of an element differed by 0.01 e in the median, and by about 0.3 e at most, in perchlorates, where our DFT code's match a calculation with all the electrons."}, "notes": ["A Bader charge is not an oxidation state: in a salt it's usually smaller, and in an alloy it also counts how the atoms share the space.", "Our own script averages the atoms' charges, and gives any maximum of the density on a bond between two like atoms of a non-metal or metalloid to those atoms.", "Electrons between the atoms, as in an electride, count as an atom's unless the density has a maximum there.", "The values leave out spin–orbit coupling."], "structure": {"cell": {"a": 4.95, "c": 3.512}, "sites": [["Y", "2e", 0, 0.5, 0.5], ["Rh", "1a", 0, 0, 0], ["Au", "1c", 0.5, 0.5, 0]], "relaxed_in": "r²SCAN", "starting_structure": "a calculated one from the Alexandria database"}, "values": {"mean_charges_e": {"Y": 1.68, "Rh": -1.67, "Au": -1.68}, "mean_basin_volumes_Å3": {"Y": 15.1, "Rh": 27.4, "Au": 28.4}}, "ground_state": {"method": "r²SCAN", "program": "our DFT code", "energy_above_hull_meV_per_atom": 55, "magnetic_order": "none"}, "run_times": {"this_property": ["Our DFT code, r²SCAN single point with Bader charges (4 atoms, 2,400 k-points): 13 s on 4 vCPUs (AMD EPYC)."]}}